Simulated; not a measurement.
{"formula": "CsSnF5", "space_group": "P4/mmm", "property": "effective masses", "method": {"name": "r²SCAN without spin–orbit coupling or phonons, as the bare bands' conductivity masses, averaged over each edge's carriers at 300 K", "program": "The DFT code and BoltzTraP2 26.3.1", "known_error": "We have no test on bands as narrow as its holes', whose masses depend strongly on the functional, and whose real carriers often hop as small polarons, while in our tests the electrons' masses of 12 semiconductors were 8% off HSE06's."}, "notes": ["A carrier's mass is the harmonic mean over directions.", "The distance to the next band is the least at one k-point, among the states within 0.1 eV of the edge.", "Values are capped at 50 mₑ. A heavier mass is only rough, and the interpolation's noise can make it far too light.", "The remaining notes are on the crystal's structure and ground state.", "The gap of a halide in r²SCAN is typically 25 to 35% too narrow, by our tests."], "caution": "The crystal's structure or ground state is in some doubt; see the notes after the results.", "values": {"electron_mass_mₑ": 0.73, "electron_masses_by_direction_mₑ": {"in the ab plane": 0.85, "along c": 0.58}, "electron_density_of_states_mass_mₑ": 0.73, "effective_density_of_conduction_states_at_300_K_per_cm3": 1.5e+19, "conduction_bottom_at": "Γ", "distance_to_the_next_conduction_band_eV": 3.21, "hole_mass_mₑ": 6.4, "hole_masses_by_direction_mₑ": {"in the ab plane": 4.3, "along c": "over 50"}, "hole_density_of_states_mass_mₑ": 11, "effective_density_of_valence_states_at_300_K_per_cm3": 9.2e+20, "valence_top_at": "Z", "distance_to_the_next_valence_band_eV": 0.34}, "structure": {"cell": {"a": 5.974, "c": 4.126}, "sites": [["Cs", "1a", 0, 0, 0], ["Sn", "1d", 0.5, 0.5, 0.5], ["F", "1c", 0.5, 0.5, 0], ["F", "4k", 0.2703, 0.2703, 0.5]], "relaxed_in": "r²SCAN", "starting_structure": "a calculated one from the Alexandria database"}, "ground_state": {"method": "r²SCAN", "program": "dft", "energy_above_hull_meV_per_atom": 9, "magnetic_order": "none"}, "notes_on_the_results": {"notes": ["The valence band comes within 0.02 eV of its top at Γ too.", "Holes, whose edge lies at Z: 4.30 mₑ in the ab plane and 7300 along c, with a harmonic mean of 6.44. Their band comes within 0.02 eV of that edge at Γ, where the gap counts as direct. Their density-of-states mass, with all bands and valleys, is 11.0 mₑ. At the edge's own wavevector, the next band lies 0.42 eV lower. Among the states within 0.1 eV of the edge, that vertical distance falls to about 0.34 eV.", "The remaining notes are on the crystal's structure and ground state.", "The crystal lies 9 meV per atom above another structure of this formula, one from our own calculations in space group Cc."]}, "run_times": {"this_property": ["r²SCAN single point with band energies, 3 runs (7 atoms, 72 k-points): from 6 s (bands at 62 k-points) to 12 s (bands at 48 k-points) on 4 vCPUs, summing to 25 s.", "r²SCAN single point with band energies, 2 runs (7 atoms, 72 k-points, bands at 320 k-points): 4 to 8 s each on 16 vCPUs.", "BoltzTraP2, band interpolation and Boltzmann transport (7 atoms, 5 bands, 248 irreducible k-points): 5 s on 4 vCPUs (AMD EPYC).", "Together these used 5.2 vCPU-minutes."]}}